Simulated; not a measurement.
{"molecule": "cod", "what": "How 1,5-cyclooctadiene ionises, takes up an electron and breaks into ions, in the gas", "formula": "C8H12", "smiles": "C1=C\\CC/C=C\\CC/1", "about": "Each species is calculated as one molecule in vacuum, in its lowest form found. Molecules are chosen to fill series, and some have never been made.", "series": ["The ions of unsaturated hydrocarbons, in the gas", "Ions by the loss of H from unsaturated hydrocarbons, in the gas"], "method": {"program": "PySCF 2.15.1, with density fitting. Our own code converges most of its orbitals, by direct minimisation, moves the atoms, and does some of its sums in a faster order.", "structures": "Relaxed in ωB97X-D3(BJ) and def2-TZVP (def2-SVP on C and H past 12 atoms), with core potentials beyond Kr, and with diffuse s and p functions for an anion. Differences of its forces gave the harmonic vibrations. Hirshfeld's charges and spins rest on spherical, spin-restricted Hartree–Fock atoms in their ground configurations, with fractional fillings.", "search": "A neutral's shapes, conformers and spins were searched with the learned potential OrbMol-v2, and then with DFT. Each ion was relaxed in its likely spins, first in def2-SVP, from the neutral's structure, from forms that the potential proposed and, with up to 8 atoms, from stretched and bent ones. It's the lowest form that any start reached, even if its bonds changed. Other isomers weren't searched for, and may lie lower.", "energies": "Differences of single points on those structures, with all electrons and scalar relativity (X2C), in x2c-TZVPPall with diffuse s, p and d functions (on H, x2c-TZVPall with a diffuse s). Each electronic state is the lowest found in ωB97X-D3(BJ), and the other methods start from it. Open shells are unrestricted, and so is a singlet where that was found to lower it. The main method is ωB97M-V, whose VV10 term is added after convergence, and B2GP-PLYP is a double hybrid. Each species has the spin that is lowest in ωB97M-V, unless all three other functionals put another lower. PBE0, and r²SCAN more so, tend to spread a hole or an extra electron too widely, which makes such ions too stable. An anion counts only if it holds its electron, in ωB97M-V and at its own structure, since the energy of one that doesn't depends on the basis.", "CCSD(T)": "On BHandHLYP's determinant of the same state, in x2c-QZVPPall with diffuse s to f functions (on H, x2c-TZVPPall with diffuse s and p). The empty orbitals are cut to the natural ones with fillings over about 10⁻⁴, and MP2 adds the rest. The valence is correlated, with the outer core of groups 1 to 12 and the filled d shell of groups 13 and 14. It isn't extrapolated to a complete basis.", "shared_terms": "Every method's value includes the same spin–orbit shift, from two-component X2C with Boettger's screening, in a split-valence basis, with 30% exact and 70% non-collinear Slater exchange, whose spin part is scaled where a transition metal's spin would otherwise change. In tests that scaling itself lowered a state by up to 0.14 eV (2% of an ionisation energy), and which states had it isn't recorded. The shift can also miss much of a degenerate level's lowering, which matters most in small radicals of heavy metals. Adiabatic values and thresholds are for 0 K, with the same unscaled zero-point energies. Vertical ones have none. An affinity is positive where the anion lies below the neutral.", "neutrals_whose_search_was_refined_in_PBE0-D3(BJ)_in_dft": ["cod"]}, "checks_against_measurements": ["On 58 measured vertical ionisation energies of main-group molecules (all closed-shell, and mostly halides, hydrides and organics), ωB97M-V is off by a mean of 0.14 eV (1.3%), which passes the limit of 3% that was set beforehand, as do its trends. Its mean signed error is -0.7%, and its largest is 0.64 eV. Its differences between related molecules are 8% off, and 123 of the 123 that are clearly not zero have the right sign. The other methods' mean errors are PBE0-D3(BJ) 2.6% on 58, r²SCAN-D4 3.9% on 58, B2GP-PLYP-D3(BJ) 1.5% on 58, CCSD(T) 0.8% on 57.", "On 34 measured adiabatic ionisation energies of main-group molecules (mostly small hydrides, halides and alkyls, and none of Ga, In, Sn or Zn), ωB97M-V is off by a mean of 0.16 eV (1.6%), which passes the limit of 3% that was set beforehand, as do its trends. Its mean signed error is -1.5%, and its largest is 0.49 eV. Its differences between related molecules are 6% off, and 62 of the 63 that are clearly not zero have the right sign. The other methods' mean errors are PBE0-D3(BJ) 2.0% on 52, r²SCAN-D4 2.6% on 52, B2GP-PLYP-D3(BJ) 1.4% on 52, CCSD(T) 0.7% on 52. Cases that ωB97M-V was probably fitted to don't count for it.", "On 16 measured thresholds of dissociative ionisation (of halomethanes, three hydrides and three carbonyls), ωB97M-V is off by a mean of 0.25 eV (2.1%), which passes the limit of 3% that was set beforehand, as do its trends. Its mean signed error is -2.1%, and its largest is 0.86 eV. Its differences between related molecules are 8% off, and 20 of the 21 that are clearly not zero have the right sign. The other methods' mean errors are PBE0-D3(BJ) 0.8% on 16, r²SCAN-D4 2.1% on 16, B2GP-PLYP-D3(BJ) 4.0% on 16, CCSD(T) 1.0% on 14.", "Vertical affinities and the other thresholds have no check of their own."], "check_of_the_search": "120 of these molecules, of up to 25 atoms, were drawn at random and calculated again from other starts, with twice the search. Of 63 main-group ones, 59 kept their ionisation energies and adiabatic affinity within 0.05 eV (about 0.5% of an ionisation energy), and in 1 a value changed by over 0.2 eV or only one search found the ion. Of 57 with a transition metal, 54 kept their ionisation energies and adiabatic affinity within 0.05 eV (about 0.5% of an ionisation energy), and in none a value changed by over 0.2 eV or only one search found the ion.", "check_in_a_second_code": "Psi4 1.11 repeated ωB97M-V's single points for 56 small molecules drawn at random, from its own first guess and with no search for the electronic state. Of 99 adiabatic ionisation energies and affinities, 88 agree within 0.02 eV (about 0.2% of an ionisation energy, or 1% of an affinity), and 9 differ by over 0.1 eV. In 8 of those Psi4's total energies are the higher, as they would be if it stopped in a higher state. The median difference is 0.3 meV. ", "ionisation": {"vertical_ionisation_energy": {"eV": {"ωB97M-V": 8.93, "PBE0-D3(BJ)": 8.61, "r²SCAN-D4": 8.43, "B2GP-PLYP-D3(BJ)": 9.01, "CCSD(T)": 9.19}, "agreement": "They agree on its sign, and span 0.76 eV (9% of ωB97M-V's).", "of_which_eV": {"spin–orbit": 0.0}}, "adiabatic_ionisation_energy": {"eV": {"ωB97M-V": 8.54, "PBE0-D3(BJ)": 8.34, "r²SCAN-D4": 8.24, "B2GP-PLYP-D3(BJ)": 8.52, "CCSD(T)": 8.75}, "agreement": "They agree on its sign, and span 0.51 eV (6% of ωB97M-V's).", "of_which_eV": {"zero-point": -0.06, "spin–orbit": 0.0}}, "the_ion's_relaxation_from_the_neutral's_structure_in_ωB97M-V_eV": -0.34, "the_orbital_that_is_emptied_in_ωB97M-V": {"percent_on": {"C 2p": 89, "H 1s": 9}, "rms_radius_Å": 1.7, "without_that_electron_it_is_a": "doublet"}}, "attachment": {"notes": ["At the neutral's structure, cod⁻ isn't bound in these calculations, so no vertical affinity is given.", "No form of cod⁻ was found that holds its electron and lies less than 1 eV above cod, in ωB97X-D3(BJ) and without zero-point energy."]}, "breaking": {"a_threshold_is": "The least energy that an electron has to bring, for two parts at rest in their lowest forms. An ion can appear later than that, since no barrier or rate of breaking is calculated, and attachment happens only at the molecule's resonances, which aren't calculated either. A negative threshold means that the step gives out energy. To break a bond into neutrals or an ion pair, an electron usually has to excite the molecule first, which can take several eV more than the energy given. Only the breaks that are listed were calculated, and another, such as one within a ligand or the loss of H2 or HX, may need less.", "breaks": [{"parts": [{"species": "C8H11 (SMILES [CH]1/C=C\\CC/C=C\\C1)", "spins": {"C8H11 (SMILES [CH]1/C=C\\CC/C=C\\C1)": "doublet", "C8H11⁺ (from the SMILES [CH]1/C=C\\CC/C=C\\C1)": "singlet", "C8H11⁻ (from the SMILES [CH]1/C=C\\CC/C=C\\C1)": "singlet"}, "in_ωB97M-V_eV": {"adiabatic ionisation energy": 6.75, "adiabatic electron affinity": 0.56}}, {"species": "H", "name": "hydrogen atom", "spins": {"H": "doublet", "H⁺": "singlet", "H⁻": "singlet"}, "in_ωB97M-V_eV": {"adiabatic ionisation energy": 13.45, "adiabatic electron affinity": 0.76}}], "thresholds": [{"bond dissociation energy at 0 K": "cod → C8H11 (SMILES [CH]1/C=C\\CC/C=C\\C1) + H", "eV": {"ωB97M-V": 3.61, "PBE0-D3(BJ)": 3.41, "r²SCAN-D4": 3.3, "B2GP-PLYP-D3(BJ)": 3.57, "CCSD(T)": 3.64}, "agreement": "They agree on its sign, and span 0.34 eV (9% of ωB97M-V's).", "of_which_eV": {"zero-point": -0.39, "spin–orbit": 0.0}}, {"dissociative ionisation": "e⁻ + cod → C8H11⁺ (from the SMILES [CH]1/C=C\\CC/C=C\\C1) + H + 2 e⁻", "eV": {"ωB97M-V": 10.36, "PBE0-D3(BJ)": 10.18, "r²SCAN-D4": 10.13, "B2GP-PLYP-D3(BJ)": 10.27, "CCSD(T)": 10.49}, "agreement": "They agree on its sign, and span 0.36 eV (3% of ωB97M-V's).", "of_which_eV": {"zero-point": -0.34, "spin–orbit": 0.0}, "dissociation_energy_of_cod⁺_into_these_in_ωB97M-V_eV": 1.82}, {"dissociative ionisation": "e⁻ + cod → C8H11 (SMILES [CH]1/C=C\\CC/C=C\\C1) + H⁺ + 2 e⁻", "eV": {"ωB97M-V": 17.06, "PBE0-D3(BJ)": 17.04, "r²SCAN-D4": 16.91, "B2GP-PLYP-D3(BJ)": 17.15, "CCSD(T)": 17.24}, "agreement": "They agree on its sign, and span 0.33 eV (2% of ωB97M-V's).", "of_which_eV": {"zero-point": -0.39, "spin–orbit": 0.0}, "dissociation_energy_of_cod⁺_into_these_in_ωB97M-V_eV": 8.53}, {"dissociative attachment": "e⁻ + cod → C8H11⁻ (from the SMILES [CH]1/C=C\\CC/C=C\\C1) + H", "eV": {"ωB97M-V": 3.04, "PBE0-D3(BJ)": 2.94, "r²SCAN-D4": 2.86, "B2GP-PLYP-D3(BJ)": 2.97, "CCSD(T)": 3.03}, "agreement": "They agree on its sign, and span 0.18 eV (6% of ωB97M-V's).", "of_which_eV": {"zero-point": -0.47, "spin–orbit": 0.0}}, {"dissociative attachment": "e⁻ + cod → C8H11 (SMILES [CH]1/C=C\\CC/C=C\\C1) + H⁻", "eV": {"ωB97M-V": 2.85, "PBE0-D3(BJ)": 2.82, "r²SCAN-D4": 2.62, "B2GP-PLYP-D3(BJ)": 3.06, "CCSD(T)": 2.92}, "agreement": "They agree on its sign, and span 0.44 eV (15% of ωB97M-V's).", "of_which_eV": {"zero-point": -0.39, "spin–orbit": 0.0}}, {"ion pair": "e⁻ + cod → C8H11⁺ (from the SMILES [CH]1/C=C\\CC/C=C\\C1) + H⁻ + e⁻", "eV": {"ωB97M-V": 9.59, "PBE0-D3(BJ)": 9.6, "r²SCAN-D4": 9.45, "B2GP-PLYP-D3(BJ)": 9.77, "CCSD(T)": 9.77}, "agreement": "They agree on its sign, and span 0.32 eV (3% of ωB97M-V's).", "of_which_eV": {"zero-point": -0.34, "spin–orbit": 0.0}}]}], "notes": ["In ωB97M-V the lowest dissociative ionisation here is e⁻ + cod → C8H11⁺ (from the SMILES [CH]1/C=C\\CC/C=C\\C1) + H + 2 e⁻, at 10.36 eV. It's the lowest in the other methods too.", "In ωB97M-V the lowest dissociative attachment here is e⁻ + cod → C8H11 (SMILES [CH]1/C=C\\CC/C=C\\C1) + H⁻, at 2.85 eV. Another is lower in B2GP-PLYP-D3(BJ)."]}, "structures": [{"species": "cod", "spin": "singlet", "in_ωB97X-D3(BJ)": {"parts": [{"part": "CH", "count": 2, "distances_Å": {"C–C": 1.509, "C–H": 1.098}, "Hirshfeld_charge_e": -0.02}, {"part": "CH", "count": 2, "distances_Å": {"C–C": [1.339, 1.512], "C–H": 1.097}, "Hirshfeld_charge_e": -0.03}, {"part": "CH2", "count": 2, "distances_Å": {"C–H": [1.098, 1.102]}, "Hirshfeld_charge_e": 0.02}, {"part": "CH2", "count": 2, "distances_Å": {"C–C": 1.537, "C–H": [1.105, 1.106]}, "Hirshfeld_charge_e": 0.03}], "zero_point_energy_eV": 4.963, "atoms_Å": "C 0.000 0.000 0.000; C -1.312 -0.064 -0.259; C -2.052 -1.016 -1.172; C -2.377 -2.365 -0.511; C -1.222 -3.205 -0.025; C 0.083 -3.132 -0.314; C 0.801 -2.159 -1.221; C 1.143 -0.826 -0.536; H 0.315 0.776 0.710; H -1.947 0.649 0.281; H -3.007 -0.547 -1.459; H -1.509 -1.172 -2.112; H -2.983 -2.973 -1.210; H -3.038 -2.180 0.354; H -1.520 -3.999 0.671; H 0.732 -3.857 0.195; H 0.234 -1.980 -2.144; H 1.748 -2.620 -1.543; H 1.825 -1.032 0.307; H 1.730 -0.201 -1.235"}}, {"species": "cod⁺", "spin": "doublet", "⟨S²⟩_in_ωB97M-V": 0.75, "starts_relaxed": {"by the learned potential": 24, "by DFT": 2}, "in_ωB97X-D3(BJ)": {"parts": [{"part": "CH", "count": 2, "distances_Å": {"C–C": 1.506, "C–H": 1.097}, "Hirshfeld_charge_e": 0.15, "Hirshfeld_spin": 0.25}, {"part": "CH", "count": 2, "distances_Å": {"C–C": [1.381, 1.504], "C–H": 1.097}, "Hirshfeld_charge_e": 0.14, "Hirshfeld_spin": 0.21}, {"part": "CH2", "count": 2, "distances_Å": {"C–H": [1.099, 1.099]}, "Hirshfeld_charge_e": 0.1, "Hirshfeld_spin": 0.01}, {"part": "CH2", "count": 2, "distances_Å": {"C–C": 1.546, "C–H": [1.099, 1.104]}, "Hirshfeld_charge_e": 0.11, "Hirshfeld_spin": 0.03}], "zero_point_energy_eV": 4.901, "atoms_Å": "C 0.000 0.000 0.000; C -1.371 -0.095 -0.134; C -2.102 -0.649 -1.325; C -2.446 -2.123 -1.007; C -1.427 -2.680 -0.048; C -0.058 -2.579 -0.196; C 0.656 -1.974 -1.373; C 1.005 -0.515 -0.997; H 0.378 0.496 0.902; H -1.979 0.285 0.697; H -3.023 -0.073 -1.497; H -1.491 -0.557 -2.233; H -2.494 -2.743 -1.919; H -3.439 -2.186 -0.542; H -1.792 -3.214 0.838; H 0.561 -2.992 0.609; H 0.032 -2.027 -2.276; H 1.574 -2.542 -1.583; H 2.005 -0.473 -0.543; H 1.041 0.144 -1.882"}}], "run_times": ["ωB97X-D3(BJ) relaxations of a neutral species, with its vibrations, and its single points in four functionals and with spin–orbit coupling, and its ions at that structure, its Hartree–Fock orbitals and its dipole in small fields, in PySCF, 2 runs (19 to 20 atoms): 596 to 910 s each on 8 vCPUs (AMD EPYC).", "CCSD(T) in a quadruple-zeta basis, in PySCF, 9 runs (19 to 20 atoms): 471 to 7,264 s each on 16 vCPUs (AMD EPYC, Intel Xeon).", "search over the ions' shapes, conformers and spins, with the learned potential OrbMol-v2, 2 runs (19 to 20 atoms): 85 to 138 s each on 4 vCPUs (AMD EPYC).", "ωB97X-D3(BJ) relaxations of a cation, with its vibrations, and its single points in four functionals and with spin–orbit coupling, in PySCF, 2 runs (19 to 20 atoms): 691 to 1,053 s each on 8 vCPUs (AMD EPYC).", "ωB97X-D3(BJ) relaxations of an anion, in PySCF (20 atoms): 167 s on 8 vCPUs (AMD EPYC).", "search over shapes, conformers and spins, with the learned potential OrbMol-v2 (19 atoms): 44 s on 4 vCPUs (AMD EPYC).", "ωB97X-D3(BJ) relaxations of an anion, with its vibrations, and its single points in four functionals and with spin–orbit coupling, in PySCF (19 atoms): 952 s on 8 vCPUs (Intel Xeon).", "ωB97X-D3(BJ) relaxations of a neutral species, with its vibrations, and its single points in four functionals and with spin–orbit coupling, and its ions at that structure, its Hartree–Fock orbitals and its dipole in small fields, in PySCF (1 atoms): 6 s on 4 vCPUs (AMD EPYC).", "CCSD(T) in a quadruple-zeta basis, in PySCF, 3 runs (1 atoms): 4 s each on 4 vCPUs (AMD EPYC).", "ωB97X-D3(BJ) relaxations of a cation, with its vibrations, and its single points in four functionals and with spin–orbit coupling, in PySCF (1 atoms): 4 s on 4 vCPUs (AMD EPYC).", "ωB97X-D3(BJ) relaxations of an anion, with its vibrations, and its single points in four functionals and with spin–orbit coupling, in PySCF (1 atoms): 4 s on 4 vCPUs (AMD EPYC)."]}